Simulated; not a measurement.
{"formula": "PdAsSe4", "space_group": "P2/m", "property": "optical response and colour of a metal", "method": {"name": "r²SCAN+rVV10", "program": "dft", "known_error": "In our tests on 21 metals, its reflectance near 633 nm missed the measured one by 4 percentage points in the median, but by 19 to 28 in copper, TiN and AuAl₂, and in an earlier test by 38 in VN."}, "notes": ["The spectrum is that of independent particles, without local fields or spin–orbit coupling. The free electrons' damping isn't calculated, but taken as 0.1 eV. The transitions between bands are smeared by 0.1 eV, and their lifetimes, which would smooth peaks and dips, are left out.", "A reflectance is a flat surface's at normal incidence, and the colour is that of its mirror reflection in daylight. They and ε are means over polarisations. The film is free-standing and has that mean ε, and the sunlight is AM1.5G. The sphere is far smaller than the wavelength, and a value for a range is a mean over photon energy. The dip is the lowest clear local minimum from 390 to 750 nm, and its place is only rough.", "Local fields would change ε most for light polarised perpendicular to its layers.", "The lowest plasmon is taken as the first energy at which ε₁ rises through zero with an ε₂ under 2, or under 5 if that zero is sharp. The strongest peak of energy loss can lie far higher. Over 8 eV ε₁ often grazes zero, so the plasmon can be many eV wide, and another zero could have counted. Its energy hasn't been tested against measurement."], "values": {"unscreened_plasma_energy_of_free_electrons_eV": 2.68, "least_unscreened_plasma_energy_over_polarisations_eV": 2.49, "polarisation_of_plasmon_and_onset": "in the direction in which the crystal conducts best", "lowest_plasmon_eV": 19.87, "interband_onset_eV": null, "reflectance_percent": {"450 nm": 44, "550 nm": 48, "633 nm": 47, "650 nm": 46}, "permittivity_at_633_nm": {"ε1": 13, "ε2": 18}, "dip_in_reflectance": {"wavelength_nm": 470, "reflectance_percent": 44}, "interband_ε2": {"0.5 eV": 7.2, "0.75 eV": 23, "1 eV": 16, "1.25 eV": 13, "1.5 eV": 13, "2 eV": 18, "3 eV": 17, "5 eV": 7.8}, "colour_CIELAB": {"L*": 74, "a*": 0, "b*": 3, "C*": 3}, "sunlight_absorbed_by_an_opaque_piece_percent": 54, "daylight_through_a_10_nm_film_percent": 24, "width_of_hyperbolic_range_eV": 0.0, "absorption_of_a_small_sphere_in_water_um2_per_um3": {"400 to 700 nm": 11, "700 to 1350 nm": 4.6}, "mean_interband_ε2_from_800_to_2500_nm": 16}, "structure": {"cell": {"a": 6.233, "b": 3.616, "c": 6.227, "beta": 109.54}, "sites": [["Pd", "1a", 0, 0, 0], ["As", "1e", 0.5, 0.5, 0], ["Se", "2m", 0.2382, 0, 0.7439], ["Se", "2n", 0.2422, 0.5, 0.2457]], "relaxed_in": "r²SCAN+rVV10", "starting_structure": "a calculated one from the Alexandria database"}, "ground_state": {"method": "r²SCAN+rVV10", "program": "dft", "energy_above_hull_meV_per_atom": 54, "magnetic_order": "none"}, "notes_on_the_results": {"notes": ["The free electrons' plasma energy is 2.68 eV (2.8 along b, 2.7 nearly perpendicular to the ab plane and 2.5 at 8° from a). The plasmon is given for light polarised in the direction in which the crystal conducts best. That polarisation's ε₁ first rises through zero at 0.45 eV, but with an ε₂ of 14 that is too damped to count as a plasmon. The lowest zero that is sharp, or has little loss, is the plasmon at 19.87 eV.", "Up to 8 eV, the mean ε₂ of the transitions between bands has local peaks of 24 at 0.8 eV, 19 at 2.2 eV and 16 at 3.9 eV. For light polarised in the direction in which the crystal conducts best, the ε₂ of the transitions between bands is already over 1 at 0.3 eV, the lowest energy that is looked at, so no onset is given. A clear window, in which it stays under 1 just above the plasmon, is looked for only where the plasmon lies under 5 eV.", "At 633 nm, depending on the polarisation, the reflectance runs from 46 to 48%, a contrast of 3 points by the unrounded values.", "The absorption of a small sphere of it in water has no strong, clear peak between 0.5 and 5 eV, but rises to 65 μm² per μm³ by 5 eV. The sphere's plasmon needs ε₁ near −3.5 and a small ε₂.", "From 3.11 eV to 4.47 eV, ε₁ is negative for one polarisation and positive for another, and that is the widest of several such stretches. But to count as hyperbolic it has to be larger in size than ε₂ in both, and no such range is 0.05 eV wide. Within that stretch it comes nearest at 3.48 eV, where ε is −2.8 + 13i at 34° from a and 8.7 + 12i at 54° from c."]}, "run_times": {"this_property": ["r²SCAN+rVV10 single point with independent-particle optics (6 atoms, 432 k-points, 92 bands, k·p interpolation between the k-points): 3.5 min on 4 vCPUs (Intel Xeon)."]}}